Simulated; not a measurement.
{"formula": "ScFe2In", "space_group": "Pmma", "property": "band gap", "method": {"name": "HSE06, without phonons or spin–orbit coupling", "program": "dft", "known_error": "In our tests HSE06 closed several narrow gaps, of up to 0.3 eV, and an optical one of 0.75 eV. A zero can also be false where the real crystal has a lower symmetry."}, "notes": ["The remaining notes are on the crystal's structure and ground state.", "r²SCAN puts the magnetic metals Cr, Fe and Co too low in energy beside many of their compounds, so one that has been made can seem unstable, most of all where that element is among its competing phases.", "r²SCAN can give a metal moments that are too large, or that the real one lacks, and can choose the wrong order."], "caution": "The crystal's structure or ground state is in some doubt; see the notes after the results.", "values": {"band_gap_eV": 0.0}, "structure": {"cell": {"a": 4.905, "b": 4.01, "c": 6.969}, "sites": [["Sc", "2e", 0.25, 0, 0.2886], ["Fe", "2b", 0, 0.5, 0], ["Fe", "2e", 0.25, 0, 0.9101], ["In", "2f", 0.25, 0.5, 0.6398]], "relaxed_in": "r²SCAN", "starting_structure": "a calculated one from the Alexandria database"}, "ground_state": {"method": "r²SCAN", "program": "dft", "energy_above_hull_meV_per_atom": 78, "band_gap_eV": 0.0, "magnetic_order": "antiferromagnetic", "kind_of_order_is_decided_in_this_method": false}, "notes_on_the_results": {"notes": ["The remaining notes are on the crystal's structure and ground state.", "The magnetic order is undecided, since the lowest states are too close to rank with confidence."]}, "run_times": {"this_property": ["HSE06 single point with band energies (16 atoms, 72 k-points, bands at 14 k-points, spin-polarised): 1.7 min on 16 vCPUs (AMD EPYC).", "HSE06 single point (16 atoms, 72 k-points, spin-polarised): 77 s on 16 vCPUs (AMD EPYC).", "Together these used 48 vCPU-minutes."]}}